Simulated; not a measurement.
{"formula": "Mg2ZnMoO6", "space_group": "R3", "property": "refractive index and optical absorption", "method": {"name": "r²SCAN by independent particles, moved to HSE06's gap, without excitons, local fields, phonons or spin–orbit coupling", "program": "dft", "known_error": "In our tests on 54 crystals with direct gaps over 1.2 eV, it missed the refractive index measured below the gap by 3% on average, while Abbe numbers were about a quarter too high, and absorption near the edge was often only half the measured."}, "notes": ["The onsets share the error of HSE06's gap. In our tests on 25 oxides of early transition metals to which it gave 2 to 4 eV, HSE06 missed the measured gap, mostly an edge of absorption, by 0.4 eV on average, and was usually too wide.", "Coordinates of k are in the reciprocal axes of the conventional cell.", "The remaining notes are on the crystal's structure and ground state.", "The gap in r²SCAN is typically 20 to 30% too narrow, by our tests."], "values": {"refractive_index_at_long_wavelengths": 2.1, "electronic_permittivity": 4.4, "refractive_index_at_589_nm": 2.17, "refractive_index_at_589_nm_by_polarisation": {"across c": 2.24, "along c": 2.05}, "birefringence_at_long_wavelengths": 0.16, "birefringence_at_589_nm": 0.187, "abbe_number": 19, "onset_of_direct_absorption_at_1_per_μm_eV": 3.78, "onset_above_band_gap_eV": 0.03, "onset_of_direct_absorption_at_10_per_μm_eV": 4.18, "direct_absorption_at_589_nm_per_μm": 0, "efficiency_of_an_ideal_solar_cell_0.5_μm_thick_by_direct_absorption_percent": 0.3}, "structure": {"cell": {"a": 5.165, "c": 14.15}, "sites": [["Mg", "3a", 0, 0, 0], ["Mg", "3a", 0, 0, 0.4951], ["Zn", "3a", 0, 0, 0.7503], ["Mo", "3a", 0, 0, 0.2918], ["O", "9b", 0.021, 0.3426, 0.9049], ["O", "9b", 0.0477, 0.6746, 0.0602]], "relaxed_in": "r²SCAN", "starting_structure": "a calculated one from the Alexandria database"}, "ground_state": {"method": "r²SCAN", "program": "dft", "energy_above_hull_meV_per_atom": 47, "magnetic_order": "none"}, "notes_on_the_results": {"notes": ["Every transition is moved up by 1.13 eV, which makes the least direct gap 3.78 eV, as in HSE06. The band gap in HSE06 is 3.75 eV, and without phonons nothing is absorbed between the two.", "The transition across r²SCAN's least direct gap, at a point near k = (0, 0, 1.07), is weak: its Kane energy 2|p|²/m is 0.40 eV, as a mean over polarisations (0.61 across c and 0.00 along c). No transition at that point up to 3.0 eV higher has a mean Kane energy of 1 eV.", "Some polarisation reaches 1 per μm at 3.78 eV, and at 4.15 eV all of them do, a spread of 0.38 eV. By axis, it is first reached at 3.78 eV across c and 4.15 eV along c.", "Up to 11 eV, the mean ε₂, smoothed, has 5 peaks, of which the lowest in energy and the most prominent are 2.8 at 4.3 eV, 5.8 at 5.3 eV, 6.6 at 5.9 eV and 5.9 at 9.4 eV."]}, "run_times": {"this_property": ["HSE06 single point with band energies (10 atoms, 98 k-points, bands at 5 k-points): 20 s on 16 vCPUs (AMD EPYC).", "r²SCAN single point with independent-particle optics, 2 runs (10 atoms, 196 k-points): 22 s (1 k-point for the optics, 21 empty bands) and 3.1 min (32 empty bands) on 4 vCPUs (AMD EPYC).", "Together these used 19 vCPU-minutes."]}}